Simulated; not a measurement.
{"formula": "Rb3Nd2TbO6", "space_group": "C2/m", "property": "orbital make-up of the electronic states", "method": {"name": "r²SCAN, with Löwdin's projections of the states", "program": "our DFT code", "known_error": "In our tests on 61 crystals, our DFT code and VASP agreed within 0.05 eV on a centre and 1 point on a share nine times in ten, but another choice of orbitals often changes a share by 10 to 60% of itself, and typically moves a centre by 0.1 eV, or by 0.3 for an early metal's d and 0.7 for a metal's p."}, "notes": ["Our DFT code projects the states on free atoms' orbitals, made orthogonal by Löwdin's method, and our own script averages over energy, so counts and shares are approximate.", "A shell's centre is the mean energy of the middle 80% of its filled states, over all its element's atoms, and its marks are the means around their 10% and 90% points. Its count includes its share of the bonds, so a formally empty shell has one too.", "What a shell has below the lowest energy that is counted, as in the 2s bands of N, O and F, is left out, so its count can be short.", "Energies are from the valence-band top, and states are counted down to −12 eV, or −17 for Rb 4p. A shell may have gaps between its marks, so its centre is a mean and needn't be a level. Weight in a distant band can pull a mark far out, and the centre too.", "The shares of the highest filled and the lowest empty state are means over any states that are degenerate with them. Those within 0.3 eV can differ, since a flatter band nearby can outweigh that state.", "The rest of the states lies in shells that aren't named, such as most elements' outer s, or in no orbital, as between the atoms. Most metals' empty p shells aren't projected on, so their neighbours' counts and shares take in part of that weight.", "The d shells of Nd and Tb are wide enough to take in part of the neighbours' states, so their weight in the filled states can be too high.", "These states are calculated without spin–orbit coupling, which would split Rb 4p.", "The remaining notes are on the crystal's structure and ground state.", "Nd and Tb are calculated as trivalent, with their 4f electrons held in the core, so those moments and levels are left out. Their PAW files are pslibrary's, regenerated with an added f projector that was set by agreement with VASP.", "Tb's filled 4f level can really lie above the anions' bands, and narrow the gap greatly.", "The gap in r²SCAN is usually too narrow, unless a real 4f level lies inside it."], "values": {"filled_shells": {"Rb 4p": {"electrons_per_atom": 5.9, "centre_eV": -9.92, "lower_mark_eV": -10.6, "upper_mark_eV": -9.6}, "Nd 5d": {"electrons_per_atom": 1.3, "centre_eV": -1.47, "lower_mark_eV": -2.1, "upper_mark_eV": -0.6}, "Tb 5d": {"electrons_per_atom": 1.3, "centre_eV": -1.44, "lower_mark_eV": -2.0, "upper_mark_eV": -0.6}, "O 2p": {"electrons_per_atom": 5.0, "centre_eV": -0.92, "lower_mark_eV": -1.8, "upper_mark_eV": -0.1}}, "shares_within_0.3_eV_of_the_valence_band_top_percent": {"O 2p": 94, "Nd 5d": 1, "the rest": 5}, "shares_within_0.3_eV_of_the_conduction_band_bottom_percent": {"Nd 5d": 45, "Tb 5d": 12, "O 2p": 6, "the rest": 37}, "shares_of_the_highest_filled_state_percent": {"O 2p": 97, "the rest": 3}, "shares_of_the_lowest_empty_state_percent": {"Nd 5d": 44, "Tb 5d": 13, "O 2p": 5, "the rest": 38}}, "structure": {"cell": {"a": 6.232, "b": 10.794, "c": 6.867, "beta": 107.6}, "sites": [["Rb", "2a", 0, 0, 0], ["Rb", "4g", 0, 0.3344, 0], ["Nd", "4h", 0, 0.1667, 0.5], ["Tb", "2d", 0, 0.5, 0.5], ["O", "4i", 0.2363, 0, 0.6805], ["O", "8j", 0.222, 0.3381, 0.6804]], "relaxed_in": "r²SCAN", "starting_structure": "a calculated one from the Alexandria database"}, "ground_state": {"method": "r²SCAN", "program": "our DFT code", "energy_above_hull_meV_per_atom": 4, "magnetic_order_without_4f_moments": "none"}, "notes_on_the_results": {"notes": ["The highest energy at which Rb 4p holds most of the states is −9.42 eV, and the next band begins 6.95 eV above that."]}, "run_times": {"this_property": ["Our DFT code, r²SCAN single point with density of states (12 atoms, 100 k-points, 1,089-point k-mesh for the density of states): 52 s on 16 vCPUs (Intel Xeon)."]}}